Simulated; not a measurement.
{"formula": "Au2InGa", "space_group": "P2_1/m", "property": "relaxed structure and formation energy", "method": {"name": "r²SCAN", "program": "our DFT code", "known_error": "On alloys and other crystals with few anions or none in our tests, it missed measured formation enthalpies by 0.05 eV per atom and volumes by 1.5% on average. Its competing phases and elements may have used any of our builds. Put on one zero, their energies agreed within 0.13 meV per atom in nine of ten, but about one magnetic run in fifty ended in another state."}, "notes": ["A learned potential took the relaxation's first steps, and DFT finished it. No distortion of lower symmetry was looked for, except any that an order of spins or orbitals brings, so the crystal may be unstable against one.", "The values with spin–orbit coupling rest on a further run, with no atom moved. All the others leave it out. In our tests on six compounds, our DFT code and VASP differed by 0.01 eV per atom on average in the coupling's effect on the formation energy.", "The hull is built from a list of measured and predicted phases of these elements, in the same method. Most of those were relaxed by a learned potential and then loosely by DFT, which in a few left the potential's cell as it was.", "In our tests the cohesive energies of 22 transition metals missed by 0.4 eV per atom on average, and a compound carries its elements' errors in proportion.", "The states at the Fermi level are averaged over about 0.1 eV.", "A label such as Au1 counts that element's sites, in the structure's order.", "The formation energy is relative to fcc Au, tetragonal In and α-Ga.", "Our list of phases has no other structure of this formula, so none was compared."], "structure": {"cell": {"a": 5.767, "b": 3.894, "c": 7.407, "beta": 109.3}, "sites": [["Au", "2e", 0.186, 0.25, 0.0093], ["Au", "2e", 0.197, 0.25, 0.5809], ["In", "2e", 0.7199, 0.25, 0.6775], ["Ga", "2e", 0.6594, 0.25, 0.1669]], "relaxed_in": "r²SCAN", "before_relaxation": {"source": "a calculated one from the Alexandria database", "space_group": "P2_1/m", "cell": {"a": 5.731, "b": 4.041, "c": 7.384, "beta": 108.15}, "sites": [["Au", "2e", 0.188, 0.25, 0.0218], ["Au", "2e", 0.1901, 0.25, 0.5839], ["In", "2e", 0.7137, 0.25, 0.675], ["Ga", "2e", 0.6713, 0.25, 0.1653]]}}, "values": {"formation_energy_eV_per_atom": -0.232, "energy_above_hull_meV_per_atom": 18, "cohesive_energy_eV_per_atom": 3.25, "band_gap_eV": 0.0, "states_at_fermi_level_per_eV_per_atom": 0.28, "unenhanced_sommerfeld_coefficient_mJ_per_K2_per_mol_of_atoms": 0.65, "density_g_per_cm3": 12.24, "volume_Å3_per_atom": 19.62, "magnetic_order": "none", "formation_energy_with_spin_orbit_eV_per_atom": -0.243, "band_gap_with_spin_orbit_eV": 0.0, "states_at_fermi_level_with_spin_orbit_per_eV_per_atom": 0.28, "dimensions_of_bonding": 3, "is_polar": false, "nearest_neighbours_Å": {"Au–Ga": 2.59, "Au–In": 2.86}, "neighbours": {"Au1": "3 Ga (1 at 2.59 and 2 at 2.66 Å), 2 Au at 2.87 Å and 3 In (2 at 2.94 and 1 at 2.98 Å)", "Au2": "2 Ga at 2.63 Å, 4 In (1 at 2.86, 2 at 2.88 and 1 at 3.06 Å) and 2 Au at 2.93 Å", "In": "7 Au at 2.86 to 3.06 Å, 2 Ga at 3.40 Å and 2 In at 3.57 Å", "Ga": "5 Au (1 at 2.59, 2 at 2.63 and 2 at 2.66 Å), 2 Ga at 3.21 Å and 2 In at 3.40 Å"}, "lowest_mixture_of_other_formulas": [{"formula": "AuGa", "space_group": "Pnma", "share_of_atoms": 0.5, "formation_energy_eV_per_atom": -0.219, "structure_is_from": "the Materials Project"}, {"formula": "AuIn", "space_group": "Cmcm", "share_of_atoms": 0.5, "formation_energy_eV_per_atom": -0.28, "structure_is_from": "our own calculations"}], "energy_above_that_mixture_meV_per_atom": 18}, "notes_on_the_results": {"notes": ["The relaxed crystal is itself among the listed phases, one from Alexandria.", "No lower state came from starting with parallel spins."]}, "run_times": {"relaxation_and_ground_state": ["The learned potential PET-MAD, first guess at the structure, which DFT may not use (8 atoms): 11 s on 4 vCPUs (Intel Xeon).", "Our DFT code, r²SCAN single point, 4 runs (8 atoms): from 10 s (60 k-points, spin-polarised) to 20 s (200 k-points, spin-polarised, light settings) on 4 vCPUs (AMD EPYC), summing to 59 s.", "Our DFT code, r²SCAN single point (8 atoms, 560 k-points): 11 s on 16 vCPUs (AMD EPYC).", "Our DFT code, r²SCAN relaxation, 2 runs (8 atoms): 16 s (240 k-points, 7 steps) and 23 s (560 k-points, 5 steps) on 16 vCPUs (AMD EPYC).", "Our DFT code, r²SCAN single point with band energies (8 atoms, 280 k-points, bands at 382 k-points): 16 s on 16 vCPUs (AMD EPYC).", "Our DFT code, r²SCAN single point with density of states (8 atoms, 120 k-points, 960-point k-mesh for the density of states): 13 s on 16 vCPUs (AMD EPYC).", "Our DFT code, r²SCAN+SOC single point with density of states (8 atoms, 120 k-points, 960-point k-mesh for the density of states): 32 s on 16 vCPUs (AMD EPYC).", "Together these used 34 vCPU-minutes."]}}